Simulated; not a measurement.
{"formula": "Cs3NaZn2Sn2", "space_group": "Pm", "property": "band gap", "method": {"name": "HSE06, without phonons or spin–orbit coupling, but for the values that name the coupling", "program": "dft", "known_error": "In our tests on 27 semiconductors to which it gave under 1 eV, HSE06 missed the measured gap by 0.2 eV on average."}, "notes": ["HSE06's band edges were sought on its k-mesh, at points where the ground state's bands lie at or near their edges, and where its own levels pointed to a narrower gap. So a place that symmetry doesn't fix is usually taken from those bands, and is only rough.", "The change that spin–orbit coupling makes to the gap is from HSE06 made self-consistent with it.", "Coordinates of k are in the reciprocal axes of the conventional cell."], "caution": "The crystal's structure or ground state is in some doubt; see the notes after the results.", "values": {"band_gap_eV": 0.57, "gap_type": "indirect", "valence_top_at": "zone-boundary point k = (0, 0, 0.5)", "conduction_bottom_at": "near k = (0.07, 0, 0.2)", "least_direct_gap_eV": 0.62, "least_direct_gap_at": "zone-boundary point k = (0, 0, 0.5)", "band_gap_with_spin_orbit_eV": 0.57, "least_direct_gap_with_spin_orbit_eV": 0.62}, "structure": {"cell": {"a": 6.888, "b": 6.237, "c": 7.807, "beta": 105.14}, "sites": [["Cs", "1a", 0, 0, 0], ["Cs", "1a", 0.3725, 0, 0.6992], ["Cs", "1b", 0.1301, 0.5, 0.3613], ["Na", "1b", 0.7363, 0.5, 0.6507], ["Zn", "2c", 0.5912, 0.2322, 0.2186], ["Sn", "1a", 0.8052, 0, 0.4728], ["Sn", "1b", 0.4516, 0.5, 0.9635]], "relaxed_in": "r²SCAN", "starting_structure": "a calculated one from the Open Quantum Materials Database"}, "ground_state": {"method": "r²SCAN", "program": "dft", "energy_above_hull_meV_per_atom": 46, "band_gap_eV": 0.41, "band_gap_with_spin_orbit_eV": 0.4, "magnetic_order": "none"}, "notes_on_the_results": {"notes": ["At their nearest, the two edges' k-points lie 0.24 Å⁻¹ apart.", "The remaining notes are on the crystal's structure and ground state.", "The crystal's relaxation moved far from the starting structure."]}, "run_times": {"this_property": ["HSE06 single point with band energies, 2 runs (8 atoms): 16 s (18 k-points, bands at 1 k-point) and 30 s (48 k-points, bands at 5 k-points) on 16 vCPUs (Intel Xeon).", "HSE06+SOC single point with band energies (8 atoms, 18 k-points, bands at 1 k-point): 1.8 min on 16 vCPUs (Intel Xeon).", "Together these used 41 vCPU-minutes."]}}